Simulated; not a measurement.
{"formula": "Fr3TcO3", "space_group": "P2_1/m", "property": "band gap", "method": {"name": "HSE06, without phonons or spin–orbit coupling", "program": "dft", "known_error": "In our one test on a magnet of a 4d or 5d metal HSE06's gap was about 2 eV wider than the measured one, and in 44 magnetic insulators of 3d metals it missed by 0.7 eV on average."}, "notes": ["Whether the gap is direct is judged in the zone of the magnetic cell, which is twice as large as the crystal's primitive cell and folds its bands.", "Spin–orbit coupling, which is left out, may change this gap.", "The remaining notes are on the crystal's structure and ground state.", "Nearly all the compounds of Fr from which the hull is built are copies of like elements' compounds, so a missing competing phase is likelier than usual.", "r²SCAN+rVV10 can choose the wrong magnetic order, or give one to a crystal that really has none."], "structure": {"cell": {"a": 7.822, "b": 6.235, "c": 8.109, "beta": 101.48}, "sites": [["Fr", "2e", 0.0984, 0.25, 0.3003], ["Fr", "2e", 0.6291, 0.25, 0.414], ["Fr", "2e", 0.6828, 0.25, 0.9233], ["Tc", "2e", 0.1973, 0.25, 0.7819], ["O", "2e", 0.2863, 0.25, 1.0076], ["O", "2e", 0.3534, 0.25, 0.6398], ["O", "2e", 0.9627, 0.25, 0.6937]], "relaxed_in": "r²SCAN+rVV10", "starting_structure": "a guess, made by putting other elements into another crystal's structure, with its cell estimated from like compounds, by learned potentials and a fit to DFT's volumes"}, "values": {"band_gap_eV": 2.24, "gap_type": "indirect", "least_direct_gap_eV": 2.32, "band_gap_with_spin_orbit_eV": null}, "ground_state": {"method": "r²SCAN+rVV10", "program": "dft", "energy_above_hull_meV_per_atom": 0, "band_gap_eV": 1.37, "band_gap_with_spin_orbit_eV": 1.38, "magnetic_order": "antiferromagnetic"}, "notes_on_the_results": {"notes": ["HSE06 with spin–orbit coupling isn't set up here for magnets. The change that the coupling makes in r²SCAN+rVV10 would leave a gap of 2.25 eV, but what it does to this partly filled shell there needn't hold in HSE06."]}, "run_times": {"this_property": ["HSE06 single point with band energies (28 atoms, 9 k-points, bands at 3 k-points, spin-polarised): 37 s on 32 vCPUs (AMD EPYC)."]}}